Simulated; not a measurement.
{"formula": "Cu2ZnGeSe4", "space_group": "I-4", "property": "Raman spectrum", "method": {"name": "harmonic modes at Γ, from force constants, Born charges and Raman tensors by perturbation theory in r²SCAN, with Placzek's formula for a powder's areas at 532 nm and 300 K, off resonance", "program": "The DFT code, with our own scripts for the modes, their symmetries and their areas", "known_error": "In our tests on 40 insulators, half of 110 measured Raman lines were met within 1.4%, and nine in ten within 7%."}, "notes": ["Strongest means of largest area. Widths aren't calculated, and a narrow line may stand taller.", "Only a few kinds of bond are examined in naming a mode's motion, so it may also stretch others.", "Copper's filled 3d levels lie too high in r²SCAN, which often makes the gap far too narrow, so the electrons' response may be several times too large.", "Stability away from Γ wasn't calculated.", "The remaining notes are on the crystal's structure and ground state.", "r²SCAN puts Cu's and Ag's filled d levels too high, so such a compound's gap is typically 0.6 to 1.1 eV too narrow, and can close."], "caution": "Some of these results are doubtful; see the notes after them.", "values": {"lines_allowed_by_symmetry": 15, "strongest_line_cm-1": null, "strongest_line_percent_of_area": null, "strongest_line_efficiency_1e-9_per_cm_per_sr": null, "total_efficiency_1e-9_per_cm_per_sr": null, "lines": [{"frequency_cm-1": 62, "symmetry": "E", "area_percent_of_strongest": null, "kinetic_energy_and_motion": "Cu 50%, Se 38%"}, {"frequency_cm-1": 79, "symmetry": "B", "area_percent_of_strongest": null, "kinetic_energy_and_motion": "Cu 37%, Zn 33%, Se 29%"}, {"frequency_cm-1": 93, "symmetry": "B", "area_percent_of_strongest": null, "kinetic_energy_and_motion": "Cu 53%, Se 28%, Ge 18%"}, {"frequency_cm-1": 94, "symmetry": "E", "area_percent_of_strongest": null, "kinetic_energy_and_motion": "Se 39%, Zn 22%, Cu 20%"}, {"frequency_cm-1": 151, "symmetry": "E", "area_percent_of_strongest": null, "kinetic_energy_and_motion": "Cu 69%; stretches Cu–Se"}, {"frequency_cm-1": 168, "symmetry": "B", "area_percent_of_strongest": null, "kinetic_energy_and_motion": "Cu 45%, Se 25%, Zn 22%; stretches Cu–Se"}, {"frequency_cm-1": 177, "symmetry": "A", "area_percent_of_strongest": null, "kinetic_energy_and_motion": "Se 100%"}, {"frequency_cm-1": 180, "symmetry": "A", "area_percent_of_strongest": null, "kinetic_energy_and_motion": "Se 100%"}, {"frequency_cm-1": 185, "symmetry": "B", "area_percent_of_strongest": null, "kinetic_energy_and_motion": "Se 55%, Cu 34%; stretches Cu–Se"}, {"frequency_cm-1": 191, "symmetry": "E", "area_percent_of_strongest": null, "kinetic_energy_and_motion": "Se 61%, Cu 37%; stretches Cu–Se"}, {"frequency_cm-1": 196, "symmetry": "A", "area_percent_of_strongest": null, "kinetic_energy_and_motion": "Se 100%"}, {"frequency_cm-1": 211, "symmetry": "E", "area_percent_of_strongest": null, "kinetic_energy_and_motion": "Se 55%, Zn 43%"}, {"frequency_cm-1": 224, "symmetry": "B", "area_percent_of_strongest": null, "kinetic_energy_and_motion": "Se 70%, Zn 22%"}, {"frequency_cm-1": 250, "symmetry": "E", "area_percent_of_strongest": null, "kinetic_energy_and_motion": "Ge 60%, Se 39%; stretches Ge–Se"}, {"frequency_cm-1": 256, "symmetry": "B", "area_percent_of_strongest": null, "kinetic_energy_and_motion": "Ge 59%, Se 39%; stretches Ge–Se"}], "optical_modes_by_where_symmetry_allows_them": {"Raman": "3A", "Raman and infrared": "6B + 6E"}, "mean_electronic_permittivity": 11.82}, "structure": {"cell": {"a": 5.599, "c": 11.109}, "sites": [["Cu", "2a", 0, 0, 0], ["Cu", "2c", 0, 0.5, 0.25], ["Zn", "2b", 0, 0, 0.5], ["Ge", "2d", 0, 0.5, 0.75], ["Se", "8g", 0.2462, 0.2452, 0.1256]], "relaxed_in": "r²SCAN", "starting_structure": "a calculated one from the Open Quantum Materials Database"}, "ground_state": {"method": "r²SCAN", "program": "dft", "energy_above_hull_meV_per_atom": 3, "magnetic_order": "none"}, "notes_on_the_results": {"notes": ["In r²SCAN the least direct gap is only 0.31 eV, under our limit of 0.7 eV, below which a response of third order depends strongly on the gap, and may not be converged. So the lines' areas are unsettled, and nothing that rests on them counts as a value.", "By the unsettled areas, the line of largest area, at 177 cm⁻¹ and of symmetry A, has an efficiency of 120595 × 10⁻⁹ per cm and steradian, and 51% of the area of all the transverse lines. Together, they have 237197 × 10⁻⁹ per cm and steradian.", "In the vibration at 177 cm⁻¹, with the largest move of an atom taken as 0.1 Å, the first-order changes of length include +0.01 to +0.09 Å for Cu–Se (2.39 to 2.42 Å long, and changing most at 2.42), −0.06 Å for Ge–Se (2.41 Å long) and −0.04 Å for Zn–Se (2.45 Å long).", "For the three strongest lines by the unsettled areas, the sites with at least 15% of the kinetic energy are: Se (100%) in the A line at 177 cm⁻¹; Se (100%) in the A line at 196 cm⁻¹; Se (61%) and Cu1 (25%) in the E line at 191 cm⁻¹. An element's sites are numbered in the structure's order.", "With a least direct gap of only 0.31 eV in r²SCAN, the Raman strengths are rough, and in our test a gap of 1.2 eV gave ZnO the wrong strongest line. They grow fast as a gap narrows, so any error in the gap shows in them, and a laser of 2.33 eV that is near the real gap, or above it, gives other strengths, by resonance.", "Polar modes are given at their transverse frequencies, with only the Raman area that is scattered within about 15 cm⁻¹ of those. Their longitudinal and oblique waves scatter at other frequencies, up to 265 cm⁻¹, and are left out of the lines, the total and the shares."]}, "run_times": {"this_property": ["r²SCAN DFPT Γ-point phonons, permittivity and Born charges with their ground state (8 atoms, 245 k-points, further k-points of its own for the field's response): 1.8 min on 16 vCPUs (AMD EPYC).", "r²SCAN DFPT Raman tensors and χ⁽²⁾ with their ground state (8 atoms, 4×4×4 k-mesh, 8×8×8 k-mesh for the density and further k-points of its own for the field's response): 24 min on 16 vCPUs (AMD EPYC).", "Together these used 6.8 vCPU-hours."]}}